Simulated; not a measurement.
{"material": "Sc₃Si₅ on diamond(111)", "family": "contacts to diamond", "design": {"semiconductor": "diamond", "face": "(111)", "contact": "Sc3Si5", "termination": null}, "name": "Sc₃Si₅ on diamond(111)", "semiconductor": "diamond", "semiconductor_face": "(111)", "contact": "Sc3Si5", "contact_structure": "AlB₂ type with ordered vacancies", "contact_space_group": "P-62m", "spin": "none, so any magnetic order is left out", "terminating_element": null, "segregated_element": null, "method": "Periodic cells of alternating semiconductor and contact, each with two interfaces and its own orientation of the contact, which takes the strain. The learned potential PET-MAD chose each cell's endings and arrangement. Our DFT code then relaxed all but the semiconductor's middle in r²SCAN (PAW, 480 eV). A barrier joins r²SCAN's Fermi level to the bulk's HSE06 band edges through the electrostatic potential in that middle, with spin–orbit coupling in the valence edge. It and the interface energy are means of the cell's two interfaces. The interface energy is against the bulk semiconductor and the strained contact, whose strain energy is the learned potential's, at the chemical potentials given, which are in the middle of any range that is left free, and against the pure element for any added atoms. That with no reservoir has each cell at the potentials that favour it least, of those that the two crystals allow. A relaxation has settled once its forces are under 0.12 eV/Å and the next step promises under 0.03 eV, or once they are under 0.35 eV/Å and two steps have gained under 0.03 eV.", "check_against_measurements": {"summary": "This method failed its comparison with measurements on such contacts. Against published hole barriers of 38 contacts on bare or terminated diamond, it was 0.62 eV off (root mean square), and 0.31 eV too high on average. The difference between two contacts or terminations was 0.66 eV off, which ties with the 0.67 eV of predicting none. Compounds and interface energies are unchecked. That comparison came before terminated faces were made to keep their order, and a rerun of most of those cases was no better. The calculated gap is 5.30 eV, against a measured 5.47 (as quoted by Baumann and Nemanich, Journal of Applied Physics 83, 2072, 1998). So these values are this method's, and aren't known to be a real contact's.", "properties": {}}, "notes": ["with one cell, the barrier is that of the arrangement found, and another search could give a different one", "every interface is clean and at 0 K; the search lets the outer 3 to 4 Å of each crystal mix, which for a reactive metal can take up most or all of the contact, as that may be only 11 Å thick", "the search is short and can miss the lowest arrangement, and the barriers have no image lowering or band bending", "the k-mesh is shifted to leave out the zone's centre, so states at a band's very edge aren't sampled; a negative barrier means that the Fermi level lies in the band, and its size is rough", "VASP supplied the band edges' small steps from the k-mesh to the true extrema, and the spin–orbit shift"], "electron_barrier_eV": 4.25, "hole_barrier_eV": 1.05, "hse06_band_gap_eV": 5.3, "interface_energy_J_per_m2": 1.97, "interface_energy_with_no_reservoir_J_per_m2": 2.86, "values_are": "means over the cells", "cells_without_a_result": 0, "barrier_standard_error_eV": 0.14, "barrier_standard_error_is": "from the 0.14 eV by which such a contact's cells usually scatter", "chemical_potentials_against_the_elements_eV": {"C": 0.0, "Sc": -0.86, "Si": -0.51}, "cells": [{"contact_face": "(0001)", "contact_strains_percent": [5.7, 5.7], "area_angstrom2": 38.4, "formula": "C154Sc14Si15", "electron_barrier_eV": 4.25, "hole_barrier_eV": 1.05, "interface_energy_J_per_m2": 1.97, "k_mesh": [6, 6, 1], "largest_force_eV_per_angstrom": 0.193, "relaxation_settled": true, "thickest_mixed_layer_angstrom": 0.0, "contact_atoms": 29, "contact_atoms_over_3.6_angstrom_from_the_semiconductors": 21, "structure_from_the_learned_potential": {"lattice_angstrom": [[-1.259, 6.541, 0.0], [-5.035, -4.361, 0.0], [0.401, 0.742, 36.386]], "species": ["Si", "Si", "Si", "Si", "Si", "Sc", "Sc", "Sc", "Sc", "C", "C", "C", "C", "C", "C", "C", "C", "C", "C", "C", "C", "C", "C", "C", "C", "C", "C", "C", "C", "C", "C", "C", "C", "C", "C", "C", "C", "C", "C", "C", "C", "C", "C", "C", "C", "C", "C", "C", "C", "C", "C", "C", "C", "C", "C", "C", "C", "C", "C", "C", "C", "C", "C", "C", "C", "C", "C", "C", "C", "C", "C", "C", "C", "C", "C", "C", "C", "C", "C", "C", "C", "C", "C", "C", "C", "C", "C", "C", "C", "C", "C", "C", "C", "C", "C", "C", "C", "C", "C", "C", "C", "C", "C", "C", "C", "C", "C", "C", "C", "C", "C", "C", "C", "C", "C", "C", "C", "C", "C", "C", "C", "C", "C", "C", "C", "C", "C", "C", "C", "C", "C", "C", "C", "C", "C", "C", "C", "C", "C", "C", "C", "C", "C", "C", "C", "C", "C", "C", "C", "C", "C", "C", "C", "C", "C", "C", "C", "C", "C", "C", "C", "C", "C", "Sc", "Sc", "Sc", "Sc", "Si", "Si", "Si", "Si", "Si", "Sc", "Sc", "Sc", "Si", "Si", "Si", "Si", "Si", "Sc", "Sc", "Sc"], "cartesian_positions_angstrom": [[-2.511, 4.346, -14.511], [-3.779, 0.716, -14.414], [-5.364, -1.222, -14.397], [-4.664, 3.063, -14.365], [-1.296, 0.311, -14.365], [-2.796, -1.062, -12.429], [-2.72, 2.467, -12.427], [-5.815, 0.766, -12.434], [-5.035, -2.907, -12.18], [-2.512, 4.356, -10.589], [-1.249, 6.517, -10.53], [-3.761, -2.165, -10.526], [-1.276, 2.183, -10.526], [-5.012, -0.02, -10.525], [-2.511, 0.023, -10.523], [-3.797, 2.164, -10.522], [-1.246, 5.075, -10.058], [-2.508, -1.448, -10.06], [-2.525, 2.9, -10.055], [-3.773, 0.722, -10.039], [-5.023, 2.902, -10.042], [-1.259, 0.717, -10.036], [-5.036, -1.447, -10.035], [-1.256, 5.082, -8.477], [-2.509, -1.453, -8.477], [-5.037, 2.913, -8.474], [-2.522, 2.904, -8.474], [-3.776, 0.722, -8.469], [-5.036, -1.462, -8.467], [-1.249, 0.724, -8.469], [-3.775, -0.73, -7.964], [-3.774, 3.633, -7.969], [-1.261, 3.634, -7.969], [-5.034, 1.455, -7.964], [-2.514, 1.447, -7.968], [-1.254, -0.729, -7.969], [-5.034, -2.911, -7.96], [-3.774, -0.728, -6.421], [-3.775, 3.635, -6.421], [-1.257, -0.728, -6.423], [-1.258, 3.632, -6.42], [-2.515, 1.454, -6.42], [-5.036, 1.455, -6.419], [-5.036, -2.908, -6.418], [-0.0, -0.002, -5.906], [-3.774, 2.178, -5.909], [-1.257, 2.18, -5.903], [-3.776, -2.18, -5.907], [-2.515, 4.36, -5.911], [-2.517, -0.003, -5.912], [-5.033, -0.001, -5.912], [-3.775, 2.182, -4.368], [-3.776, -2.182, -4.364], [-6.293, 2.178, -4.364], [-2.515, 4.359, -4.37], [-1.257, 2.179, -4.363], [-5.036, -0.001, -4.367], [-2.511, -0.002, -4.37], [-5.034, -1.454, -3.851], [-1.259, 5.086, -3.853], [-3.772, 0.726, -3.857], [-5.035, 2.906, -3.852], [-1.255, 0.725, -3.849], [-2.516, 2.906, -3.852], [-2.515, -1.456, -3.852], [-5.036, -1.454, -2.313], [-1.259, 5.088, -2.313], [-3.777, 0.727, -2.313], [-5.036, 2.907, -2.313], [-1.259, 0.727, -2.313], [-2.518, 2.907, -2.313], [-2.518, -1.454, -2.313], [-3.777, -0.727, -1.799], [-5.036, 1.454, -1.799], [-2.518, 1.454, -1.799], [-3.777, 3.634, -1.799], [-5.036, -2.907, -1.799], [-1.259, 3.634, -1.799], [-1.259, -0.727, -1.799], [-3.777, -0.727, -0.257], [-5.036, 1.454, -0.257], [-2.518, 1.454, -0.257], [-3.777, 3.634, -0.257], [-5.036, -2.907, -0.257], [-1.259, 3.634, -0.257], [-1.259, -0.727, -0.257], [-2.518, 0.0, 0.257], [-3.777, 2.18, 0.257], [-1.259, 2.18, 0.257], [-2.518, 4.361, 0.257], [-3.777, -2.18, 0.257], [-5.036, 0.0, 0.257], [-1.259, 6.541, 0.257], [-2.518, 0.0, 1.799], [-3.777, 2.18, 1.799], [-1.259, 2.18, 1.799], [-2.518, 4.361, 1.799], [-3.777, -2.18, 1.799], [-5.036, 0.0, 1.799], [-1.259, 6.541, 1.799], [-1.259, 0.727, 2.313], [-2.518, 2.907, 2.313], [-5.036, -1.454, 2.313], [-1.259, 5.088, 2.313], [-2.518, -1.454, 2.313], [-3.777, 0.727, 2.313], [-5.036, 2.907, 2.313], [-1.258, 0.73, 3.851], [-2.52, 2.907, 3.85], [-5.036, -1.454, 3.852], [-1.256, 5.088, 3.852], [-2.516, -1.454, 3.854], [-3.778, 0.726, 3.853], [-5.038, 2.908, 3.855], [-2.518, 1.454, 4.367], [-1.262, 3.633, 4.366], [-3.777, 3.634, 4.367], [-1.257, -0.724, 4.366], [-3.776, -0.729, 4.365], [-5.038, -2.906, 4.368], [-5.035, 1.455, 4.367], [-2.513, 1.45, 5.911], [-3.776, 3.635, 5.91], [-1.262, 3.632, 5.907], [-3.773, -0.725, 5.906], [-1.259, -0.726, 5.909], [-5.033, 1.456, 5.906], [-5.035, -2.905, 5.909], [-5.037, -0.0, 6.415], [-1.258, 2.181, 6.422], [-3.776, -2.179, 6.422], [-6.291, 2.183, 6.423], [-3.773, 2.178, 6.42], [-2.516, 4.361, 6.423], [-2.516, -0.003, 6.426], [-5.039, 0.0, 7.96], [-1.26, 2.18, 7.965], [-5.031, -4.359, 7.969], [-3.78, 2.178, 7.966], [-3.776, -2.18, 7.968], [-2.516, 4.358, 7.972], [-2.519, -0.006, 7.967], [-3.783, 0.723, 8.467], [-1.256, 5.086, 8.47], [-5.035, -1.448, 8.467], [-1.26, 0.725, 8.462], [-5.033, 2.915, 8.48], [-2.525, 2.901, 8.476], [-2.514, -1.46, 8.483], [-3.772, 0.734, 10.036], [-1.26, 0.728, 10.029], [-5.033, -1.462, 10.036], [-1.266, 5.09, 10.037], [-5.038, 2.917, 10.062], [-2.524, 2.901, 10.059], [-2.509, -1.458, 10.065], [-5.056, -2.896, 10.52], [-1.237, -0.717, 10.521], [-2.52, 1.428, 10.521], [-1.272, 3.618, 10.531], [-3.757, -0.731, 10.53], [-5.041, 1.474, 10.534], [-3.776, 3.631, 10.598], [-5.034, -0.003, 12.195], [-4.263, -3.671, 12.436], [-2.307, -1.008, 12.433], [-2.25, 2.512, 12.436], [-1.618, 4.907, 14.388], [-4.722, -1.677, 14.391], [-3.751, 1.119, 14.391], [-1.263, 0.725, 14.408], [-3.783, 3.634, 14.496], [-1.807, 2.784, 16.312], [-2.785, -0.779, 16.31], [-5.508, 2.348, 16.308], [-4.694, -1.826, 18.203], [-3.797, 3.63, 18.225], [-1.261, 0.724, 18.226], [-3.637, 1.212, 18.155], [-1.773, 4.961, 18.155], [-1.786, 2.882, 20.069], [-2.872, -0.699, 20.072], [-5.457, 2.166, 20.072]]}, "structure_relaxed_in_r2scan": {"lattice_angstrom": [[-1.259, 6.541, 0.0], [-5.035, -4.361, 0.0], [0.498, 0.751, 36.35]], "species": ["Si", "Si", "Si", "Si", "Si", "Sc", "Sc", "Sc", "Sc", "C", "C", "C", "C", "C", "C", "C", "C", "C", "C", "C", "C", "C", "C", "C", "C", "C", "C", "C", "C", "C", "C", "C", "C", "C", "C", "C", "C", "C", "C", "C", "C", "C", "C", "C", "C", "C", "C", "C", "C", "C", "C", "C", "C", "C", "C", "C", "C", "C", "C", "C", "C", "C", "C", "C", "C", "C", "C", "C", "C", "C", "C", "C", "C", "C", "C", "C", "C", "C", "C", "C", "C", "C", "C", "C", "C", "C", "C", "C", "C", "C", "C", "C", "C", "C", "C", "C", "C", "C", "C", "C", "C", "C", "C", "C", "C", "C", "C", "C", "C", "C", "C", "C", "C", "C", "C", "C", "C", "C", "C", "C", "C", "C", "C", "C", "C", "C", "C", "C", "C", "C", "C", "C", "C", "C", "C", "C", "C", "C", "C", "C", "C", "C", "C", "C", "C", "C", "C", "C", "C", "C", "C", "C", "C", "C", "C", "C", "C", "C", "C", "C", "C", "C", "C", "Sc", "Sc", "Sc", "Sc", "Si", "Si", "Si", "Si", "Si", "Sc", "Sc", "Sc", "Si", "Si", "Si", "Si", "Si", "Sc", "Sc", "Sc"], "cartesian_positions_angstrom": [[-2.545, 4.33, -14.475], [-3.807, 0.723, -14.383], [-5.426, -1.152, -14.436], [-4.587, 3.0, -14.407], [-1.393, 0.279, -14.394], [-2.8, -1.072, -12.388], [-2.735, 2.422, -12.396], [-5.866, 0.726, -12.4], [-5.039, -2.923, -12.147], [-2.521, 4.362, -10.579], [-1.257, 6.518, -10.522], [-3.762, -2.171, -10.521], [-1.278, 2.189, -10.524], [-5.003, -0.021, -10.524], [-2.512, 0.042, -10.521], [-3.811, 2.171, -10.514], [-1.257, 5.072, -10.056], [-2.509, -1.439, -10.057], [-2.533, 2.912, -10.052], [-3.776, 0.729, -10.033], [-5.03, 2.903, -10.037], [-1.264, 0.723, -10.035], [-5.034, -1.446, -10.04], [-1.257, 5.084, -8.479], [-2.517, -1.448, -8.478], [-5.042, 2.911, -8.471], [-2.522, 2.908, -8.478], [-3.78, 0.727, -8.472], [-5.038, -1.461, -8.472], [-1.253, 0.734, -8.469], [-3.779, -0.726, -7.971], [-3.778, 3.636, -7.974], [-1.26, 3.633, -7.974], [-5.036, 1.454, -7.967], [-2.521, 1.453, -7.969], [-1.257, -0.724, -7.976], [-5.034, -2.907, -7.959], [-3.777, -0.731, -6.423], [-3.775, 3.637, -6.424], [-1.261, -0.727, -6.425], [-1.258, 3.635, -6.425], [-2.517, 1.457, -6.422], [-5.039, 1.456, -6.421], [-5.039, -2.906, -6.418], [-0.003, 0.001, -5.91], [-3.777, 2.182, -5.913], [-1.26, 2.184, -5.907], [-3.777, -2.183, -5.91], [-2.515, 4.362, -5.911], [-2.52, 0.0, -5.914], [-5.035, 0.001, -5.913], [-3.778, 2.181, -4.369], [-3.775, -2.18, -4.368], [-6.294, 2.178, -4.368], [-2.52, 4.362, -4.367], [-1.258, 2.183, -4.365], [-5.032, 0.001, -4.369], [-2.517, 0.002, -4.37], [-5.033, -1.452, -3.854], [-1.258, 5.085, -3.855], [-3.774, 0.728, -3.855], [-5.036, 2.908, -3.855], [-1.257, 0.727, -3.855], [-2.519, 2.907, -3.855], [-2.518, -1.451, -3.855], [-5.036, -1.454, -2.313], [-1.259, 5.088, -2.313], [-3.777, 0.727, -2.313], [-5.036, 2.907, -2.313], [-1.259, 0.727, -2.313], [-2.518, 2.907, -2.313], [-2.518, -1.454, -2.313], [-3.777, -0.727, -1.799], [-5.036, 1.454, -1.799], [-2.518, 1.454, -1.799], [-3.777, 3.634, -1.799], [-5.036, -2.907, -1.799], [-1.259, 3.634, -1.799], [-1.259, -0.727, -1.799], [-3.777, -0.727, -0.257], [-5.036, 1.454, -0.257], [-2.518, 1.454, -0.257], [-3.777, 3.634, -0.257], [-5.036, -2.907, -0.257], [-1.259, 3.634, -0.257], [-1.259, -0.727, -0.257], [-2.518, 0.0, 0.257], [-3.777, 2.18, 0.257], [-1.259, 2.18, 0.257], [-2.518, 4.361, 0.257], [-3.777, -2.18, 0.257], [-5.036, 0.0, 0.257], [-1.259, 6.541, 0.257], [-2.518, 0.0, 1.799], [-3.777, 2.18, 1.799], [-1.259, 2.18, 1.799], [-2.518, 4.361, 1.799], [-3.777, -2.18, 1.799], [-5.036, 0.0, 1.799], [-1.259, 6.541, 1.799], [-1.259, 0.727, 2.313], [-2.518, 2.907, 2.313], [-5.036, -1.454, 2.313], [-1.259, 5.088, 2.313], [-2.518, -1.454, 2.313], [-3.777, 0.727, 2.313], [-5.036, 2.907, 2.313], [-1.258, 0.729, 3.855], [-2.516, 2.909, 3.855], [-5.037, -1.455, 3.854], [-1.255, 5.09, 3.855], [-2.517, -1.452, 3.854], [-3.775, 0.725, 3.855], [-5.035, 2.908, 3.855], [-2.517, 1.455, 4.367], [-1.258, 3.636, 4.37], [-3.775, 3.635, 4.367], [-1.256, -0.726, 4.365], [-3.777, -0.73, 4.367], [-5.034, -2.907, 4.371], [-5.031, 1.455, 4.369], [-2.515, 1.453, 5.912], [-3.778, 3.635, 5.911], [-1.259, 3.635, 5.912], [-3.772, -0.725, 5.908], [-1.259, -0.728, 5.909], [-5.032, 1.453, 5.911], [-5.036, -2.91, 5.915], [-5.033, -0.002, 6.418], [-1.258, 2.183, 6.424], [-3.777, -2.178, 6.421], [-6.292, 2.176, 6.422], [-3.774, 2.182, 6.422], [-2.519, 4.36, 6.423], [-2.514, -0.001, 6.426], [-5.035, 0.0, 7.959], [-1.256, 2.178, 7.972], [-5.031, -4.36, 7.969], [-3.778, 2.178, 7.973], [-3.774, -2.178, 7.971], [-2.515, 4.355, 7.974], [-2.515, -0.001, 7.972], [-3.782, 0.722, 8.47], [-1.253, 5.083, 8.469], [-5.031, -1.446, 8.47], [-1.255, 0.724, 8.471], [-5.034, 2.913, 8.48], [-2.519, 2.899, 8.479], [-2.512, -1.457, 8.478], [-3.769, 0.728, 10.036], [-1.256, 0.725, 10.034], [-5.034, -1.463, 10.04], [-1.262, 5.09, 10.037], [-5.035, 2.92, 10.056], [-2.527, 2.894, 10.057], [-2.498, -1.459, 10.053], [-5.064, -2.887, 10.523], [-1.22, -0.717, 10.516], [-2.522, 1.413, 10.52], [-1.272, 3.622, 10.521], [-3.754, -0.738, 10.522], [-5.035, 1.473, 10.52], [-3.774, 3.633, 10.58], [-5.029, 0.006, 12.148], [-4.219, -3.653, 12.398], [-2.3, -0.986, 12.398], [-2.243, 2.522, 12.394], [-1.703, 4.978, 14.412], [-4.643, -1.748, 14.41], [-3.662, 1.164, 14.422], [-1.241, 0.734, 14.367], [-3.748, 3.65, 14.453], [-1.771, 2.813, 16.279], [-2.729, -0.775, 16.297], [-5.487, 2.375, 16.282], [-4.656, -1.792, 18.18], [-3.775, 3.643, 18.178], [-1.231, 0.756, 18.168], [-3.612, 1.213, 18.138], [-1.772, 5.002, 18.127], [-1.762, 2.912, 20.044], [-2.798, -0.683, 20.026], [-5.407, 2.163, 20.026]]}}], "notes_on_the_results": {"notes": ["the search could add or remove atoms at the chemical potentials given, as if from a reservoir, and the interface energy includes what that gained; had the two crystals been their only source, with pure elements left over, the same cells would give 2.86 J/m², or less if those elements reacted in turn"]}, "run_times": ["structure search with the learned potential PET-MAD, 2 runs (183 to 212 atoms): 1,012 to 1,245 s each on 16 vCPUs (AMD EPYC).", "r²SCAN relaxation in our DFT code (183 atoms): 195 s on 16 vCPUs (AMD EPYC).", "r²SCAN single point in our DFT code (183 atoms): 368 s on 16 vCPUs (AMD EPYC)."]}